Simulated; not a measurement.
{"material": "amorphous SiO₂/largely crystalline HfO₂ with an oxide layer of 50% P and 50% W", "family": "dipole layers between amorphous silica and largely crystalline hafnia", "design": {"dopant": "W", "codopant": "P", "share": 50}, "added_cations_1e14_per_cm2": {"P": 3.63, "W": 3.63}, "method": "Learned potentials made this structure. NEP89 quenched the two films, and PET-MAD relaxed them, and then, with every mass set to 25 u, melted the middle of the stack at 5000 K, held it at 3200 K for 4.5 ps, cooled it to 1400 K in 9 ps and then to 100 K, and relaxed it. r²SCAN at 500 eV (PAW, Γ point, dipole correction) then relaxed it for up to 12 steps, towards 0.12 eV/Å. Atoms tagged 0 stayed where the potentials put them, and those tagged 2 moved as one body. The undoped stacks' and crystalline oxides' values were calculated beforehand in the DFT code, with the same PAW files. A threshold shift is the vacuum step of a blank, which is the same stack with a layer of HfO₂, less this stack's. In trials with P alone, no chain of bonds joined the silica to the hafnia in 3 of 16 cells. The shift of such a cell is that of two separate faces with the oxide between them, and not of a bonded gate stack.", "check_against_measurements": "This method missed its check: for six elements, differences between mean shifts were 0.32 V off, where 0.25 was allowed and predicting no change gives 0.44. That supports a large change's direction, and not its size. The other quantities are unchecked. No measured shift was compared for P. No measured shift was compared for W.", "limits": "There is no silicon channel, gate metal or fixed charge, and the layer was put at the interface by hand. The potentials have no explicit long-range electrostatics. PET-MAD's energies favour large dipoles more than r²SCAN's do, so it probably exaggerates differences between layers. The slab's free faces can set its gap. The melt's height is fixed by an assumed volume for each oxide, which the added thickness mostly repeats.", "note": "This is one small glass. Its step scatters from glass to glass by 0.6 to 1.2 V, depending on the layer, so only the mean of many is a prediction. A state's shares are as the DFT code divides it among the atoms, and another division would give other shares.", "zero_of_the_shifts": "The blank only adds HfO₂ to HfO₂, which should shift nothing, yet its vacuum step lies 0.26 ± 0.05 V from that of the stack with no layer, for an unknown cause. So the zero of these shifts is unsure by about that much, and those from the blank were mostly more negative than the measured ones.", "threshold_shift_of_all_cells_V": {"mean": -0.335, "standard_error": 0.097, "cells": 124, "mean_from_the_stack_with_no_layer": -0.058}, "r2SCAN": {"vacuum_step_hafnia_less_silica_eV": -0.554, "slab_gap_eV": 2.968, "highest_filled_state_shares": {"O": 0.94, "Si": 0.0, "Hf": 0.06, "P": 0.0, "W": 0.0}, "lowest_empty_state_shares": {"O": 0.41, "Si": 0.01, "Hf": 0.01, "P": 0.01, "W": 0.55}, "threshold_shift_V": -0.414, "largest_force_left_eV_per_angstrom": 0.2, "dopants": {"P": {"effective_coordination_number": 3.89, "oxygen_bond_angstrom": 1.535, "share_of_its_oxygens_on_Si": 0.19, "share_of_its_oxygens_on_Hf": 0.5}, "W": {"effective_coordination_number": 3.92, "oxygen_bond_angstrom": 1.791, "share_of_its_oxygens_on_Si": 0.06, "share_of_its_oxygens_on_Hf": 0.38}}, "Si_O_Si_bridges": 46, "oxygens_on_one_Si": 4, "O_O_bonds": 0}, "structure_from_the_learned_potentials": {"cell_angstrom": [10.5, 10.5, 31.0], "elements": "O O O Si O O Si O O Si Si Si O O Si Si O Si O Si O Si Si Si O O Si O Si O O O Si Si O O Si O O Si O O Si O O O O O O O O O O Si O Si Si O O Si O O O O O O O O Si O O O O Hf Hf O O O O O O O O Hf Hf O O Hf O O O Hf O O O O Hf Hf O O O O Hf O Hf O O O Hf O Hf Hf O O O O O Hf Hf Hf O O O Hf Hf O O Hf O Hf O O O Hf O Hf O O O O Hf O Hf O O P O W W O O O O P O O O P O O O O O O W O P O O O W O O O", "tags": "011011110011110001000010000011011101011110111101000011001110011110001010212112212221211212111111112222111222212212111221122122111222221121122211111111111111111111111111111111", "positions_angstrom": [[9.99, 1.163, 5.525], [6.883, 0.472, 11.418], [4.724, 1.231, 12.555], [6.334, 0.602, 7.315], [10.305, 7.965, 9.421], [7.668, 5.127, 12.546], [8.347, 3.832, 11.9], [0.459, 9.128, 11.548], [8.33, 4.993, 8.018], [7.31, 4.896, 9.282], [10.434, 1.558, 9.353], [4.192, 8.839, 9.869], [8.414, 9.26, 10.487], [0.629, 2.555, 10.398], [10.016, 8.405, 7.906], [2.273, 7.023, 7.135], [2.165, 5.665, 6.237], [7.641, 6.51, 11.735], [5.89, 4.426, 8.601], [10.462, 2.546, 6.314], [2.137, 4.033, 8.306], [7.879, 7.685, 6.092], [3.559, 3.759, 11.469], [8.198, 4.75, 6.401], [9.816, 9.944, 7.405], [5.176, 10.099, 6.763], [4.969, 8.501, 6.985], [7.59, 0.715, 6.296], [6.088, 0.405, 12.829], [7.177, 6.246, 10.181], [8.616, 7.689, 7.529], [3.817, 2.444, 10.576], [0.743, 3.852, 11.316], [9.701, 8.372, 10.855], [2.608, 6.528, 8.66], [7.912, 3.783, 10.33], [9.007, 10.452, 6.08], [2.101, 3.702, 12.223], [3.579, 4.98, 10.433], [7.766, 0.174, 10.101], [2.439, 0.342, 11.554], [3.49, 7.952, 6.54], [5.172, 8.033, 12.686], [9.125, 7.169, 11.755], [8.929, 1.268, 9.87], [5.496, 9.474, 13.26], [8.546, 9.016, 5.328], [9.925, 4.012, 12.179], [6.987, 0.029, 8.68], [0.841, 7.789, 7.184], [8.214, 6.169, 5.558], [1.482, 3.083, 5.953], [4.525, 8.001, 11.215], [3.89, 0.951, 11.195], [6.249, 7.796, 6.247], [5.566, 3.624, 7.202], [2.311, 5.184, 9.431], [6.587, 7.328, 12.594], [0.818, 0.211, 9.444], [2.477, 4.132, 6.722], [10.492, 2.224, 7.897], [7.805, 2.562, 12.696], [4.582, 10.416, 10.142], [2.57, 8.886, 9.786], [4.163, 7.279, 13.745], [5.664, 2.043, 7.515], [4.088, 3.887, 6.574], [4.992, 8.235, 8.574], [1.559, 9.867, 10.604], [6.736, 4.058, 6.154], [0.985, 5.154, 10.365], [9.41, 3.754, 5.971], [3.612, 0.349, 23.658], [3.888, 0.213, 21.662], [2.2, 5.606, 24.143], [8.524, 2.893, 17.802], [6.431, 3.338, 20.161], [8.821, 2.107, 25.623], [8.823, 9.103, 25.624], [2.498, 9.157, 22.012], [1.085, 0.356, 23.858], [6.336, 3.857, 23.858], [0.763, 9.107, 25.67], [6.786, 3.499, 16.942], [10.116, 0.355, 25.25], [8.042, 10.428, 19.839], [10.308, 8.977, 21.66], [2.201, 9.106, 24.143], [2.818, 0.203, 19.961], [8.822, 5.607, 25.625], [7.633, 3.049, 15.141], [9.896, 4.105, 21.762], [5.596, 0.926, 20.391], [7.685, 7.328, 20.048], [2.628, 5.684, 22.114], [7.715, 9.09, 22.014], [3.342, 3.906, 21.462], [6.667, 5.502, 20.032], [8.864, 7.35, 23.666], [3.571, 9.104, 25.616], [8.864, 0.351, 23.667], [0.762, 2.107, 25.671], [1.288, 8.988, 20.175], [9.055, 4.19, 19.889], [1.342, 1.924, 20.225], [6.337, 0.358, 23.858], [3.611, 3.853, 23.66], [1.083, 3.856, 23.855], [4.864, 7.356, 25.245], [7.788, 5.519, 21.894], [7.452, 9.107, 24.151], [2.199, 2.107, 24.143], [4.843, 5.492, 20.915], [6.01, 2.106, 25.671], [10.444, 5.941, 21.936], [7.451, 1.851, 21.919], [10.183, 2.039, 21.593], [4.864, 0.355, 25.243], [10.116, 3.855, 25.249], [4.232, 1.248, 18.571], [2.506, 1.906, 22.027], [1.086, 7.355, 23.857], [6.337, 7.357, 23.86], [3.772, 7.239, 21.462], [4.864, 3.856, 25.244], [6.011, 5.605, 25.672], [1.168, 10.397, 15.328], [9.201, 0.218, 21.397], [6.724, 5.05, 18.11], [7.451, 2.107, 24.15], [3.569, 2.104, 25.613], [3.571, 5.607, 25.615], [0.764, 5.605, 25.67], [10.116, 7.355, 25.249], [5.501, 2.176, 17.456], [9.111, 7.315, 21.551], [3.613, 7.352, 23.658], [5.03, 8.983, 21.423], [1.324, 3.871, 20.952], [8.861, 3.854, 23.667], [7.452, 5.607, 24.152], [6.011, 9.108, 25.671], [6.658, 9.103, 20.159], [5.329, 9.855, 18.545], [2.671, 0.878, 17.382], [9.599, 3.676, 18.522], [1.829, 6.298, 17.484], [3.912, 4.09, 14.496], [2.187, 9.811, 16.542], [4.072, 9.433, 16.387], [3.379, 2.748, 19.662], [0.248, 0.248, 19.959], [2.287, 8.023, 15.307], [3.397, 7.056, 15.102], [10.016, 7.499, 16.482], [9.437, 1.423, 14.301], [2.829, 5.594, 14.869], [8.1, 1.971, 14.158], [10.401, 7.474, 19.542], [6.801, 8.392, 16.704], [4.425, 6.92, 16.233], [1.335, 8.997, 17.914], [3.113, 2.675, 14.944], [5.291, 4.271, 15.53], [0.203, 6.716, 17.831], [4.986, 2.466, 22.046], [6.185, 2.212, 21.122], [5.469, 7.372, 18.966], [6.92, 0.888, 14.126], [4.552, 4.044, 12.74], [5.265, 8.32, 17.406], [0.359, 2.86, 18.654], [2.725, 7.612, 19.933], [9.858, 5.002, 17.733]]}, "structure_after_r2SCAN": {"cell_angstrom": [10.5, 10.5, 31.0], "elements": "O O O Si O O Si O O Si Si Si O O Si Si O Si O Si O Si Si Si O O Si O Si O O O Si Si O O Si O O Si O O Si O O O O O O O O O O Si O Si Si O O Si O O O O O O O O Si O O O O Hf Hf O O O O O O O O Hf Hf O O Hf O O O Hf O O O O Hf Hf O O O O Hf O Hf O O O Hf O Hf Hf O O O O O Hf Hf Hf O O O Hf Hf O O Hf O Hf O O O Hf O Hf O O O O Hf O Hf O O P O W W O O O O P O O O P O O O O O O W O P O O O W O O O", "tags": "011011110011110001000010000011011101011110111101000011001110011110001010212112212221211212111111112222111222212212111221122122111222221121122211111111111111111111111111111111", "positions_angstrom": [[9.99, 1.163, 5.525], [6.927, 0.383, 11.417], [4.811, 1.263, 12.532], [6.334, 0.602, 7.315], [10.37, 7.969, 9.4], [7.628, 5.195, 12.513], [8.324, 3.877, 11.909], [0.49, 9.141, 11.546], [8.33, 4.993, 8.018], [7.31, 4.896, 9.282], [10.446, 1.569, 9.363], [4.217, 8.823, 9.892], [8.467, 9.214, 10.425], [0.588, 2.59, 10.407], [10.016, 8.405, 7.906], [2.273, 7.023, 7.135], [2.165, 5.665, 6.237], [7.725, 6.558, 11.665], [5.89, 4.426, 8.601], [10.462, 2.546, 6.314], [2.137, 4.033, 8.306], [7.879, 7.685, 6.092], [3.547, 3.754, 11.463], [8.198, 4.75, 6.401], [9.816, 9.944, 7.405], [5.176, 10.099, 6.763], [4.969, 8.501, 6.985], [7.59, 0.715, 6.296], [6.12, 0.356, 12.817], [7.197, 6.269, 10.139], [8.616, 7.689, 7.529], [3.798, 2.432, 10.572], [0.728, 3.874, 11.337], [9.769, 8.364, 10.834], [2.608, 6.528, 8.66], [7.916, 3.802, 10.333], [9.007, 10.452, 6.08], [2.098, 3.7, 12.214], [3.568, 4.973, 10.426], [7.798, 0.132, 10.086], [2.487, 0.338, 11.593], [3.49, 7.952, 6.54], [5.302, 8.018, 12.644], [9.25, 7.092, 11.661], [8.94, 1.243, 9.848], [5.402, 9.479, 13.258], [8.546, 9.016, 5.328], [9.903, 4.047, 12.2], [6.987, 0.029, 8.68], [0.841, 7.789, 7.184], [8.214, 6.169, 5.558], [1.482, 3.083, 5.953], [4.576, 7.945, 11.21], [3.927, 0.952, 11.208], [6.249, 7.796, 6.247], [5.566, 3.624, 7.202], [2.299, 5.186, 9.434], [6.815, 7.584, 12.453], [0.87, 0.248, 9.464], [2.477, 4.132, 6.722], [10.492, 2.224, 7.897], [7.744, 2.61, 12.681], [4.617, 10.396, 10.173], [2.598, 8.888, 9.819], [4.545, 7.045, 13.72], [5.664, 2.043, 7.515], [4.088, 3.887, 6.574], [4.992, 8.235, 8.574], [1.597, 9.89, 10.628], [6.736, 4.058, 6.154], [0.973, 5.166, 10.367], [9.41, 3.754, 5.971], [4.264, 0.101, 23.579], [4.532, -0.026, 21.58], [2.851, 5.358, 24.064], [9.058, 2.579, 17.778], [7.066, 3.101, 20.1], [9.472, 1.859, 25.544], [9.474, 8.855, 25.545], [3.15, 8.92, 21.925], [1.736, 0.108, 23.779], [6.987, 3.609, 23.779], [1.414, 8.859, 25.591], [7.402, 3.296, 16.818], [10.768, 0.107, 25.171], [8.702, 10.163, 19.756], [10.957, 8.721, 21.576], [2.852, 8.858, 24.064], [3.483, -0.017, 19.87], [9.473, 5.359, 25.546], [8.338, 2.691, 15.092], [10.512, 3.87, 21.681], [6.244, 0.694, 20.308], [8.327, 7.061, 19.98], [3.286, 5.446, 22.024], [8.359, 8.841, 21.925], [3.978, 3.67, 21.377], [7.328, 5.237, 19.949], [9.515, 7.102, 23.586], [4.222, 8.856, 25.537], [9.516, 0.103, 23.588], [1.414, 1.859, 25.592], [1.939, 8.759, 20.083], [9.672, 3.992, 19.779], [1.976, 1.7, 20.142], [6.988, 0.11, 23.778], [4.263, 3.605, 23.581], [1.735, 3.608, 23.776], [5.516, 7.108, 25.166], [8.455, 5.239, 21.81], [8.104, 8.859, 24.072], [2.85, 1.859, 24.063], [5.5, 5.294, 20.79], [6.662, 1.858, 25.592], [11.09, 5.691, 21.874], [8.088, 1.6, 21.839], [10.808, 1.814, 21.506], [5.515, 0.107, 25.164], [10.768, 3.607, 25.17], [4.878, 1.06, 18.492], [3.143, 1.665, 21.939], [1.737, 7.107, 23.778], [6.989, 7.109, 23.78], [4.406, 7.009, 21.376], [5.516, 3.608, 25.165], [6.662, 5.357, 25.593], [1.695, 10.304, 15.319], [9.844, -0.028, 21.322], [7.377, 4.823, 18.009], [8.102, 1.859, 24.07], [4.221, 1.856, 25.534], [4.222, 5.359, 25.536], [1.415, 5.357, 25.59], [10.768, 7.107, 25.17], [6.071, 2.05, 17.336], [9.762, 7.07, 21.484], [4.265, 7.104, 23.579], [5.673, 8.744, 21.298], [1.959, 3.633, 20.864], [9.513, 3.606, 23.588], [8.103, 5.359, 24.072], [6.662, 8.86, 25.592], [7.308, 8.85, 20.057], [6.033, 9.72, 18.403], [3.294, 0.764, 17.314], [10.16, 3.383, 18.428], [2.361, 6.093, 17.453], [4.419, 3.967, 14.492], [2.754, 9.702, 16.499], [4.643, 9.305, 16.286], [4.027, 2.542, 19.583], [0.897, 0.016, 19.917], [2.774, 7.872, 15.332], [3.867, 6.884, 15.139], [10.559, 7.298, 16.531], [9.552, 1.019, 13.543], [3.308, 5.404, 14.974], [8.337, 1.74, 13.898], [11.044, 7.199, 19.471], [7.367, 8.245, 16.426], [4.95, 6.771, 16.204], [1.946, 8.937, 17.896], [3.648, 2.554, 14.981], [5.958, 4.082, 15.31], [0.71, 6.374, 17.8], [5.627, 2.215, 21.98], [6.82, 1.967, 21.052], [6.166, 7.23, 18.768], [7.032, 0.817, 14.07], [4.646, 4.02, 12.648], [5.895, 8.218, 17.26], [0.928, 2.584, 18.574], [3.385, 7.4, 19.829], [10.405, 4.652, 17.54]]}, "run_times": ["melt and quench of 2 cells with the learned potential PET-MAD, 64 runs (174 atoms): 2,220 to 6,675 s each on 4 vCPUs (AMD EPYC, Intel Xeon).", "r²SCAN relaxation, 128 runs (174 atoms): 137 to 687 s each on 16 vCPUs (AMD EPYC, Intel Xeon).", "HSE06 single point, 4 runs (174 atoms): 412 to 804 s each on 16 vCPUs (AMD EPYC, Intel Xeon)."]}